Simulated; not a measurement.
{"conductor": "Ir (fcc)", "space_group": "Fm-3m (225)", "shape": "a free-standing (100) film", "atoms_in_the_bare_cut's_repeat": "Ir6", "cover_on_the_upper_face": "H", "nominal_thickness_nm_at_r²SCAN's_lattice": 1.16, "series": ["The (100) films of Ir (fcc), with H on the upper face", "Covers on the 1.16 nm (100) film of Ir (fcc)"], "about": "The ballistic conductance counts the channels that are open along the current, with the atoms at rest. It's the most that this perfect periodic structure could pass, with ideal contacts, and isn't a resistivity: a real line conducts far less once it's longer than a mean free path, and roughness can scatter its surface's states most.", "method": "Plane-wave PAW DFT in VASP, in r²SCAN, PBEsol, RPBE and PBEsol+SOC, at 450 eV, with the datasets H and Ir, about 13 Å of vacuum and no dipole correction. The structure is r²SCAN's, and in PBEsol and RPBE it's scaled evenly to that method's own bulk volume, without being relaxed again. PBEsol+SOC adds spin–orbit coupling to PBEsol's converged potential, without further self-consistency. The self-consistent run, which gives the work function, has a Gaussian smearing of 0.06 eV, and k-points that span 60 Å or more. In its fixed potential we took the bands and their slopes at 1388 k-points in r²SCAN, on a mesh that is 3 times as fine near the Fermi level. Our own script then continued each level linearly across its cell of that mesh, found the chemical potential at 300 K, and averaged the number of open channels over the electrons' energies. The bulk's values are calculated likewise, along the same direction. The nominal thickness is that of a layer that holds the conductor's atoms at the bulk's mean volume for an atom. The adsorption energy is over the bare film and half of a molecule of H2, at 0 K and with no zero-point energy, so a negative one binds. 1 fΩ m² is 10⁻¹⁵ Ω m², and one quantum is 77.5 µS.", "structure_found_by": "It's a flat cut through the crystal. It keeps r²SCAN's bulk lattice along its plane, in the shortest repeat. PBEsol relaxed all its atoms, both as cut and from a shaken start with no symmetry. The shaken one ended no lower, to within 4 meV, so r²SCAN then relaxed the other. Longer repeats and other packings weren't searched, so it needn't be the lowest form, and a real film might reconstruct or break up. One H atom in each 2 of those repeats was then set on the upper face at 6 places in turn, and the whole film was shaken and relaxed in PBEsol. Those ended up to 0.08 eV apart, and r²SCAN relaxed the lowest, in any symmetry that it nearly had and that cost it no energy. It did the same for the next that was over 0.02 eV higher, and this is the lower of the two. Other coverages, other orders and starts beneath the face weren't tried. The cover has one atom in every 2 repeats of the bare film, or 6.7 per nm². It's perfectly ordered, so it changes the bands but scatters nothing. Its atoms lie 3.9 Å apart, in rows that are 3.9 Å apart and run at 45° to [011] and 0° to [001]. r²SCAN's relaxation has 0.1 eV of smearing, and k-points that span 40 Å or more. With those it also tried a start with parallel moments and one with mixed signs. No moment of 0.1 μB stayed that lowers the cell by 3 meV, so the final runs start with no spin.", "tests": "Our sums gave free electrons' exact conductance within 1% in one, two and three dimensions, but they can miscount at a node or a small gap, usually upwards, unless the mesh there is very fine. Several metals' bulk conductances are within about 1% of those that a second code, our DFT code, gave by another method, and CoSi's and CuAl2's within 3%. A finer mesh moved most tested bulks' by at most about 1%. In seven films, of Cu, Ru, Mo, NiAl, MoP, CoSi and NbAs, a cutoff of 600 eV, 5 Å more vacuum, denser k-points or a finer mesh for the bands moved r²SCAN's conductance by at most 1.1%, its excess energy by 0.4% and its work function by 0.03 eV (0.7%). ", "lab_check": "The conductance hasn't been checked against measurements. The work functions missed our check, on 24 clean faces of ten elements, in films of 1.5 nm or more, against Derry, Kern and Worth's recommended values (as arXiv:1902.07811 quotes them). On average r²SCAN's were 0.28 eV (5.9%) off, PBEsol's 0.20 eV (4.2%) and RPBE's 0.41 eV (8.7%), mostly too low, where our mark was 5%. Their changes between faces were 38 to 43% off, against a mark of 35%, though about 89% had the right sign.", "results": {"r²SCAN": {"ballistic_conductance_along": {"[011]": {"in_quanta_of_2e2_over_h_per_nm_of_width": 20.5, "per_area_of_the_cross_section_per_fOhm_m2": 1.37, "the_bulk's_per_fOhm_m2": 2.01, "over_the_bulk's": 0.685, "over_the_bare_film's": 0.799, "quanta_with_the_chemical_potential_shifted_by_eV": {"-0.2": 21.2, "-0.1": 20.3, "+0.1": 19.2, "+0.2": 19.3}, "conductivity_over_the_bulk's_if_all_states_had_one_lifetime": 0.501}, "[001]": {"in_quanta_of_2e2_over_h_per_nm_of_width": 21.4, "per_area_of_the_cross_section_per_fOhm_m2": 1.43, "the_bulk's_per_fOhm_m2": 2.02, "over_the_bulk's": 0.708, "over_the_bare_film's": 0.813, "quanta_with_the_chemical_potential_shifted_by_eV": {"-0.2": 21.7, "-0.1": 20.8, "+0.1": 20.6, "+0.2": 21.0}, "conductivity_over_the_bulk's_if_all_states_had_one_lifetime": 0.498}}, "density_of_states_at_the_chemical_potential_per_eV_and_atom_of_the_conductor": 0.945, "the_bulk's_density_of_states": 0.876, "mean_of_the_two_faces'_work_functions_eV": 5.63, "adsorption_energy_eV_per_atom": -0.75}, "PBEsol": {"lengths_scaled_by": 0.9951, "ballistic_conductance_along": {"[011]": {"in_quanta_of_2e2_over_h_per_nm_of_width": 20.5, "per_area_of_the_cross_section_per_fOhm_m2": 1.38, "the_bulk's_per_fOhm_m2": 2.04, "over_the_bulk's": 0.675, "over_the_bare_film's": 0.796, "quanta_with_the_chemical_potential_shifted_by_eV": {"-0.2": 21.8, "-0.1": 20.7, "+0.1": 19.4, "+0.2": 19.7}, "conductivity_over_the_bulk's_if_all_states_had_one_lifetime": 0.493}, "[001]": {"in_quanta_of_2e2_over_h_per_nm_of_width": 21.4, "per_area_of_the_cross_section_per_fOhm_m2": 1.44, "the_bulk's_per_fOhm_m2": 2.06, "over_the_bulk's": 0.701, "over_the_bare_film's": 0.813, "quanta_with_the_chemical_potential_shifted_by_eV": {"-0.2": 22.2, "-0.1": 21.3, "+0.1": 20.7, "+0.2": 21.2}, "conductivity_over_the_bulk's_if_all_states_had_one_lifetime": 0.492}}, "density_of_states_at_the_chemical_potential_per_eV_and_atom_of_the_conductor": 0.97, "the_bulk's_density_of_states": 0.895, "mean_of_the_two_faces'_work_functions_eV": 5.65, "adsorption_energy_eV_per_atom": -0.84}, "RPBE": {"lengths_scaled_by": 1.0091, "ballistic_conductance_along": {"[011]": {"in_quanta_of_2e2_over_h_per_nm_of_width": 20.1, "per_area_of_the_cross_section_per_fOhm_m2": 1.34, "the_bulk's_per_fOhm_m2": 1.99, "over_the_bulk's": 0.671, "over_the_bare_film's": 0.79, "quanta_with_the_chemical_potential_shifted_by_eV": {"-0.2": 21.6, "-0.1": 20.4, "+0.1": 19.0, "+0.2": 19.6}, "conductivity_over_the_bulk's_if_all_states_had_one_lifetime": 0.49}, "[001]": {"in_quanta_of_2e2_over_h_per_nm_of_width": 21.0, "per_area_of_the_cross_section_per_fOhm_m2": 1.4, "the_bulk's_per_fOhm_m2": 2.01, "over_the_bulk's": 0.695, "over_the_bare_film's": 0.804, "quanta_with_the_chemical_potential_shifted_by_eV": {"-0.2": 22.0, "-0.1": 20.9, "+0.1": 20.4, "+0.2": 21.2}, "conductivity_over_the_bulk's_if_all_states_had_one_lifetime": 0.487}}, "density_of_states_at_the_chemical_potential_per_eV_and_atom_of_the_conductor": 1.03, "the_bulk's_density_of_states": 0.967, "mean_of_the_two_faces'_work_functions_eV": 5.44, "adsorption_energy_eV_per_atom": -0.52}, "PBEsol+SOC": {"lengths_scaled_by": 0.9951, "ballistic_conductance_along": {"[011]": {"in_quanta_of_2e2_over_h_per_nm_of_width": 17.8, "per_area_of_the_cross_section_per_fOhm_m2": 1.2, "the_bulk's_per_fOhm_m2": 1.94, "over_the_bulk's": 0.618, "over_the_bare_film's": 0.828, "quanta_with_the_chemical_potential_shifted_by_eV": {"-0.2": 18.9, "-0.1": 18.3, "+0.1": 18.3, "+0.2": 17.6}, "conductivity_over_the_bulk's_if_all_states_had_one_lifetime": 0.425}, "[001]": {"in_quanta_of_2e2_over_h_per_nm_of_width": 19.0, "per_area_of_the_cross_section_per_fOhm_m2": 1.28, "the_bulk's_per_fOhm_m2": 1.95, "over_the_bulk's": 0.658, "over_the_bare_film's": 0.842, "quanta_with_the_chemical_potential_shifted_by_eV": {"-0.2": 19.5, "-0.1": 19.1, "+0.1": 19.7, "+0.2": 19.4}, "conductivity_over_the_bulk's_if_all_states_had_one_lifetime": 0.43}}, "density_of_states_at_the_chemical_potential_per_eV_and_atom_of_the_conductor": 0.988, "the_bulk's_density_of_states": 0.91}}, "agreement_on_the_conductance_per_area": {"[011]": {"range_across_methods_as_percent_of_their_mean": 14, "it_is": "below the bulk's in every method"}, "[001]": {"range_across_methods_as_percent_of_their_mean": 12, "it_is": "below the bulk's in every method"}}, "inside_the_film": {"about": "In r²SCAN. The shares of the conductance along [011] weigh each state by its projections on the atoms' spheres, which favour d orbitals.", "layers": 6, "spacings_of_the_top_layers_in_the_bulk_and_here_A": [[1.926, 1.844], [1.926, 1.934], [1.926, 1.937]], "the_cover": {"atoms_per_nm2": 6.7, "height_over_the_conductor's_highest_atom_A": 1.16, "bonds_within_1.25_times_its_shortest_A": {"Ir": [1.79, 1.79]}, "percent_of_the_conductance": 0.1}, "percent_of_the_conductance_by_layer_from_the_top": [["Ir2", 17.3], ["Ir2", 14.6], ["Ir2", 15.9], ["Ir2", 16.0], ["Ir2", 16.3], ["Ir2", 19.8]]}, "structure_in_r²SCAN": {"repeat_A": [[2.724, 2.724, 0.0], [-2.724, 2.724, 0.0]], "currents'_directions": {"[011]": [1.0, 0.0, 0.0], "[001]": [0.707, 0.707, 0.0]}, "atoms_A": [["Ir", 1.444, 1.363, 7.455], ["Ir", 0.082, 0.001, 9.277], ["Ir", 1.444, 1.363, 11.215], ["Ir", 0.082, -0.006, 13.153], ["Ir", 1.437, 1.363, 15.087], ["Ir", 0.082, -0.003, 16.931], ["Ir", 1.443, 4.087, 7.455], ["Ir", 0.082, 2.724, 9.277], ["Ir", 1.443, 4.087, 11.215], ["Ir", 0.082, 2.731, 13.153], ["Ir", 1.45, 4.087, 15.087], ["Ir", 0.082, 2.728, 16.931], ["H", 0.082, 1.363, 18.089]]}, "run_times": ["r²SCAN relaxation of a bulk crystal, in VASP, 2 runs (1 atoms): 13 to 29 s each on 16 vCPUs (AMD EPYC).", "r²SCAN bands of a bulk crystal, in VASP (1 atoms): 200 s on 16 vCPUs (AMD EPYC).", "PBEsol relaxation of a bulk crystal, in VASP, 2 runs (1 atoms): 6 to 26 s each on 16 vCPUs (AMD EPYC).", "PBEsol bands of a bulk crystal, in VASP (1 atoms): 95 s on 16 vCPUs (AMD EPYC).", "RPBE relaxation of a bulk crystal, in VASP, 2 runs (1 atoms): 7 to 15 s each on 16 vCPUs (AMD EPYC).", "RPBE bands of a bulk crystal, in VASP (1 atoms): 379 s on 16 vCPUs (AMD EPYC).", "PBEsol bands with spin–orbit coupling of a bulk crystal, in VASP (1 atoms): 740 s on 16 vCPUs (AMD EPYC).", "PBEsol relaxation of a film, in VASP, 10 runs (6 to 13 atoms): 53 to 1,573 s each on 16 vCPUs (AMD EPYC, Intel Xeon).", "r²SCAN relaxation of a film, in VASP, 3 runs (6 to 13 atoms): 175 to 2,028 s each on 16 vCPUs (AMD EPYC).", "r²SCAN single point of a film, in VASP, 7 runs (6 to 13 atoms): 56 to 1,936 s each on 16 vCPUs (AMD EPYC).", "r²SCAN bands of a film, in VASP, 2 runs (6 to 13 atoms): 1,332 to 7,686 s each on 16 vCPUs (AMD EPYC).", "r²SCAN single point of a bulk crystal, in VASP (1 atoms): 42 s on 16 vCPUs (Intel Xeon).", "PBEsol bands of a film, in VASP, 2 runs (6 to 13 atoms): 615 to 3,141 s each on 16 vCPUs (AMD EPYC, Intel Xeon).", "PBEsol single point of a bulk crystal, in VASP (1 atoms): 30 s on 16 vCPUs (Intel Xeon).", "RPBE bands of a film, in VASP, 2 runs (6 to 13 atoms): 696 to 3,669 s each on 16 vCPUs (AMD EPYC).", "RPBE single point of a bulk crystal, in VASP (1 atoms): 15 s on 16 vCPUs (AMD EPYC).", "PBEsol bands with spin–orbit coupling of a film, in VASP, 2 runs (6 to 13 atoms): 2,746 to 23,003 s each on 16 vCPUs (AMD EPYC).", "PBEsol relaxation of a film, in VASP, which ended unfinished (13 atoms): 2,124 s on 16 vCPUs (AMD EPYC).", "r²SCAN relaxation of a molecule, in VASP, 2 runs (2 atoms): 26 to 31 s each on 16 vCPUs (AMD EPYC).", "r²SCAN single point of a molecule, in VASP (2 atoms): 12 s on 16 vCPUs (AMD EPYC).", "PBEsol single point of a film, in VASP (6 atoms): 33 s on 16 vCPUs (AMD EPYC).", "PBEsol relaxation of a molecule, in VASP, 2 runs (2 atoms): 6 to 11 s each on 16 vCPUs (AMD EPYC, Intel Xeon).", "PBEsol single point of a molecule, in VASP (2 atoms): 7 s on 16 vCPUs (AMD EPYC).", "RPBE single point of a film, in VASP (6 atoms): 39 s on 16 vCPUs (AMD EPYC).", "RPBE relaxation of a molecule, in VASP, 2 runs (2 atoms): 6 to 25 s each on 16 vCPUs (AMD EPYC).", "RPBE single point of a molecule, in VASP (2 atoms): 8 s on 16 vCPUs (AMD EPYC)."]}